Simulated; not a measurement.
{"property": "hyperfine couplings of a paramagnetic defect, as ESR and ENDOR would see them", "host": "α-quartz SiO₂", "formula": "SiO2", "defect": "Al on a site of Si next to Al on a site of Si", "symbol": "Al_Si–Al_Si", "charge": -1, "spin_S": "1/2", "method": "Every coupling is calculated by DFT, and not measured, in the plane-wave PAW program VASP 6.6.1 (a patched build), with the tensors as in Szász, Hornos, Marsman and Gali (Phys. Rev. B 88, 075202). Each is under its method's name: the screened hybrid HSE06; DD-PBE0, an unscreened hybrid with a share of 1/ε∞ = 0.417 of exact exchange (with ε∞ from r²SCAN in our DFT code); the meta-GGA r²SCAN; or the GGA PBEsol. With less exact exchange a trapped carrier tends to spread further. The cell has 144 sites, on r²SCAN's lattice from our DFT code, with the Γ point alone, a cutoff of 400 eV and the PAW files Al_GW, O and Si_GW. The starting structure and the spin came from an earlier search over sites, shapes and spins, in r²SCAN and HSE06 in our DFT code. HSE06 relaxed it at that spin, aiming at forces under 0.05 eV/Å. Each method was then made self-consistent at that one structure and spin, from HSE06's orbitals. The contact term includes VASP's perturbative term for the core's polarisation at O, which VASP finds with a GGA's potential in every method. It leaves out the frozen core's polarisation at Al and Si. The calculation is scalar-relativistic, with no spin–orbit coupling, and so has no g shift and no orbital term. It has no vibrations either. Nuclear spins, moments and abundances are from EasySpin's table, after Stone (IAEA INDC(NDS)-0658 and 0650).", "lab_check": "For nuclei other than transition-metal guests' own, the method passed its check against 73 measured couplings of 45 centres: HSE06's median error in a coupling's size was 7%, with 65 within 30%. DD-PBE0's was 7%, r²SCAN's 10% and PBEsol's 19%. HSE06's median error in 16 measured quadrupole couplings' sizes was 8%, and 58 of 71 centres had the point group of their source's model. Signs weren't checked, and many of the measured values were read from abstracts or from others' tables. Another 8 measured centres have no finished calculation.", "known_error": "In tests in HSE06 on a few centres, the largest coupling of the atom with the most spin changed by up to 7% in a cell twice as large (5 centres, in SiC, AlN, Si₃N₄ and HfO₂), by up to 3% with a higher cutoff and finer grids (9 centres), and by under 1% when relaxed further (10). In the first two of those tests, weaker couplings changed by up to 11% and 6%. All of those were at the Γ point. For five more centres in smaller cells of InGaZnO₄, In₂O₃ and ZnO, three of them at a mean-value point, the higher cutoff and finer grids changed none by over 4%. In narrower gaps the spin reaches further, and the errors are larger: for Se⁺ in Si, in PBEsol, 512 sites on a mesh changed the nearest Si's coupling by about 20%, and a weaker one by over a factor of two. Each PAW file was tested on a few small radicals or free ions, against all-electron X2C in PySCF in the same functional, with the coupling's operator by our own code. Each isotope below has VASP's error in a for the worst test with s-like spin, and for the worst with pure p or d spin, whose a comes from polarisation alone, where there was such a test. Those errors are percentages of the all-electron HSE06 value, and a positive one lies on the side away from zero. With p or d spin, much of r²SCAN's and PBEsol's difference from HSE06 in a is this error in the core's treatment, so b and the atoms' spins compare the functionals more fairly. The field gradients weren't tested in that way. Quadrupole couplings of B, Zn, Ga, Ge and In may be somewhat off. Searching 61 defects again, with three times the random moves, found a lower state at 7 of their 183 stable charges (4%).", "definitions": "Couplings are for H = S·A·I, with the state's whole spin S, and include the sign of the isotope's magnetic moment. The isotropic part a is the contact term. The axial part b is half of the dipolar principal value of largest size, so an axial tensor has a + 2b along its axis and a − b across it. At g = 2, 28.0 MHz splits a line by 1 mT. Vzz is the electric field gradient's principal value of largest size, and η is |Vxx − Vyy|/|Vzz|. In the methods other than HSE06, b and Vzz are from the principal values whose axes lie nearest to HSE06's. An atom's spin is the net spin, in electrons, of all the space that is nearer to it than to any other atom, so a vacancy's is shared among its neighbours. The parts by angular momentum are those within its PAW sphere, which misses much of a diffuse orbital and can take in some of a neighbour's. Places are in Å from the defect's middle. They and the axes are in the Cartesian frame of the primitive cell below. A small v is a vacancy.", "notes": ["The quadrupole coupling of Al may be somewhat too small, through its PAW file."], "structure_in_HSE06": {"in_words": "One Al lies on a 4-fold site of Si, with 4 O at 1.70 to 1.82 Å. One Al lies on a 4-fold site of Si, with 4 O at 1.70 to 1.81 Å. Those two atoms are 3.33 Å apart.", "atoms_as_element_x_y_z_spin": ["Al 1.35 0.24 -0.95 -0.01", "Al -1.35 -0.24 0.95 -0.01", "O 0.63 1.68 -1.50 0.00", "O 2.86 0.47 -0.22 0.02", "O -1.90 -1.73 1.56 0.00", "O -1.11 0.92 2.17 0.05", "O -2.26 0.33 -0.37 0.01", "O 1.24 -1.03 -2.10 0.04", "O 0.34 -0.51 0.37 0.89"]}, "spin_on_all_atoms_by_element": {"HSE06": {"Al": -0.01, "O": 1.01, "Si": 0.0}, "DD-PBE0": {"Al": -0.01, "O": 1.01, "Si": 0.0}, "r²SCAN": {"Al": -0.02, "O": 1.02, "Si": 0.0}, "PBEsol": {"Al": -0.01, "O": 1.01, "Si": 0.0}}, "isotopes": {"²⁷Al": {"I": "5/2", "γ/2π_MHz/T": 11.103, "Q_barn": 0.1466, "natural_abundance_percent": 100.0, "tests_on_radicals": {"with s-like spin": {"all_electron_a_in_HSE06_MHz": 640, "VASP's_error_percent": {"HSE06": -1, "r²SCAN": -5, "PBEsol": 0}}, "with pure p spin": {"all_electron_a_in_HSE06_MHz": -118, "VASP's_error_percent": {"HSE06": 4, "r²SCAN": 11, "PBEsol": -4}}, "VASP's_error_in_b_in_HSE06_percent": 0}}, "¹⁷O": {"I": "5/2", "γ/2π_MHz/T": -5.774, "Q_barn": -0.0256, "natural_abundance_percent": 0.038, "tests_on_radicals": {"with s-like spin": {"all_electron_a_in_HSE06_MHz": -275, "VASP's_error_percent": {"HSE06": 3, "r²SCAN": 15, "PBEsol": 6}}, "with pure p spin": {"all_electron_a_in_HSE06_MHz": -58.8, "VASP's_error_percent": {"HSE06": 5, "r²SCAN": 69, "PBEsol": 19}}, "VASP's_error_in_b_in_HSE06_percent": 2}}, "²⁹Si": {"I": "1/2", "γ/2π_MHz/T": -8.465, "natural_abundance_percent": 4.6832, "tests_on_radicals": {"with s-like spin": {"all_electron_a_in_HSE06_MHz": -416, "VASP's_error_percent": {"HSE06": 1, "r²SCAN": -5, "PBEsol": 2}}, "with pure p spin": {"all_electron_a_in_HSE06_MHz": -145, "VASP's_error_percent": {"HSE06": 3, "r²SCAN": -15, "PBEsol": 8}}, "VASP's_error_in_b_in_HSE06_percent": -1}}}, "about_the_shells": "No symmetry was imposed on the runs. The approximate point group has those of the crystal's operations that keep the nearby atoms within 0.07 Å (0.2 Å in a flexible network, if its bonds match), and the main spins and their couplings within 15%, in HSE06 or on a mesh if one was run. Spins and tensors are averaged over it, since the supercell and its k-point often have less symmetry than the defect. Where they split like nuclei by more than that, the group found is too low. A shell is the nuclei of one element that lie about as far from the defect's middle and whose principal values match within about 5% of the largest, by symmetry or by chance. Its values are their mean, and its place, neighbours and axis are those of one of them. Only the defect's own atoms, those with the most spin and the most strongly coupled are given, and none that lies nearly as close to the defect's image in the next cell. The values are for one frozen structure, whose spin can be gathered on fewer atoms than ESR finds. A real centre that hops or tunnels between like distortions shows their average, and one on another of the host's sites may differ.", "approximate_point_group": "C1", "shells": [{"nucleus": "²⁷Al", "count": 1, "role": "the defect's own", "place_Å": "-1.35 -0.24 0.95", "from_the_nearest_atom_with_the_most_spin_Å": 1.81, "neighbours": "4 O at 1.70 to 1.81 Å", "spin_on_each_atom": {"HSE06": -0.005, "DD-PBE0": -0.004, "r²SCAN": -0.007, "PBEsol": -0.006}, "spin_in_its_sphere_in_HSE06": {"s": -0.003, "p": -0.006}, "isotropic_a_MHz": {"HSE06": -26.4, "DD-PBE0": -27.2, "r²SCAN": -27.4, "PBEsol": -24.1}, "axial_b_MHz": {"HSE06": 1.28, "DD-PBE0": 1.23, "r²SCAN": 1.05, "PBEsol": 0.98}, "principal_values_in_HSE06_MHz": [-27.8, -27.6, -23.9], "axis_of_b_in_HSE06": "0.93 -0.18 -0.33", "quadrupole_coupling_eQVzz/h_MHz": {"HSE06": 9.74, "DD-PBE0": 10.2, "r²SCAN": 8.88, "PBEsol": 8.15}, "η_in_HSE06": 0.09}, {"nucleus": "²⁷Al", "count": 1, "role": "the defect's own", "place_Å": "1.35 0.24 -0.95", "from_the_nearest_atom_with_the_most_spin_Å": 1.82, "neighbours": "4 O at 1.70 to 1.82 Å", "spin_on_each_atom": {"HSE06": -0.006, "DD-PBE0": -0.005, "r²SCAN": -0.008, "PBEsol": -0.007}, "spin_in_its_sphere_in_HSE06": {"s": -0.003, "p": -0.006, "d": -0.001}, "isotropic_a_MHz": {"HSE06": -24.4, "DD-PBE0": -24.9, "r²SCAN": -26.0, "PBEsol": -24.3}, "axial_b_MHz": {"HSE06": 1.2, "DD-PBE0": 1.18, "r²SCAN": 0.95, "PBEsol": 0.86}, "principal_values_in_HSE06_MHz": [-25.6, -25.5, -22.0], "axis_of_b_in_HSE06": "-0.54 -0.43 0.72", "quadrupole_coupling_eQVzz/h_MHz": {"HSE06": 11.1, "DD-PBE0": 11.6, "r²SCAN": 10.1, "PBEsol": 9.33}, "η_in_HSE06": 0.29}, {"nucleus": "¹⁷O", "count": 1, "role": "the one with the most spin in HSE06", "place_Å": "0.34 -0.51 0.37", "neighbours": "2 Al at 1.81 to 1.82 Å", "spin_on_each_atom": {"HSE06": 0.89, "DD-PBE0": 0.94, "r²SCAN": 0.817, "PBEsol": 0.686}, "spin_in_its_sphere_in_HSE06": {"s": 0.012, "p": 0.696}, "isotropic_a_MHz": {"HSE06": -45.6, "DD-PBE0": -57.3, "r²SCAN": -92.5, "PBEsol": -23.0}, "core's_part_of_a_in_HSE06_MHz": 109, "axial_b_MHz": {"HSE06": -131, "DD-PBE0": -137, "r²SCAN": -122, "PBEsol": -100}, "principal_values_in_HSE06_MHz": [-307, 85.6, 85.0], "axis_of_b_in_HSE06": "0.27 0.69 0.67", "quadrupole_coupling_eQVzz/h_MHz": {"HSE06": -15.4, "DD-PBE0": -16.2, "r²SCAN": -14.1, "PBEsol": -11.2}, "η_in_HSE06": 0.3}, {"nucleus": "¹⁷O", "count": 1, "place_Å": "1.24 -1.03 -2.10", "from_the_nearest_atom_with_the_most_spin_Å": 2.67, "neighbours": "1 Si at 1.58 Å and 1 Al at 1.71 Å", "spin_on_each_atom": {"HSE06": 0.041, "DD-PBE0": 0.024, "r²SCAN": 0.066, "PBEsol": 0.098}, "spin_in_its_sphere_in_HSE06": {"s": 0.002, "p": 0.037}, "isotropic_a_MHz": {"HSE06": -11.4, "DD-PBE0": -11.1, "r²SCAN": -15.4, "PBEsol": -9.27}, "core's_part_of_a_in_HSE06_MHz": 6.03, "axial_b_MHz": {"HSE06": -7.61, "DD-PBE0": -4.83, "r²SCAN": -11.4, "PBEsol": -15.5}, "principal_values_in_HSE06_MHz": [-26.7, -3.92, -3.72], "axis_of_b_in_HSE06": "-0.49 -0.28 0.83", "quadrupole_coupling_eQVzz/h_MHz": {"HSE06": -3.48, "DD-PBE0": -3.68, "r²SCAN": -3.03, "PBEsol": -2.79}, "η_in_HSE06": 0.15}, {"nucleus": "¹⁷O", "count": 1, "place_Å": "-1.11 0.92 2.17", "from_the_nearest_atom_with_the_most_spin_Å": 2.73, "neighbours": "1 Si at 1.58 Å and 1 Al at 1.70 Å", "spin_on_each_atom": {"HSE06": 0.046, "DD-PBE0": 0.028, "r²SCAN": 0.069, "PBEsol": 0.096}, "spin_in_its_sphere_in_HSE06": {"s": 0.001, "p": 0.042}, "isotropic_a_MHz": {"HSE06": -2.87, "DD-PBE0": -3.94, "r²SCAN": -6.36, "PBEsol": -1.38}, "core's_part_of_a_in_HSE06_MHz": 6.93, "axial_b_MHz": {"HSE06": -8.51, "DD-PBE0": -5.68, "r²SCAN": -12.0, "PBEsol": -15.3}, "principal_values_in_HSE06_MHz": [-19.9, 5.67, 5.6], "axis_of_b_in_HSE06": "0.80 -0.35 -0.49", "quadrupole_coupling_eQVzz/h_MHz": {"HSE06": -3.59, "DD-PBE0": -3.81, "r²SCAN": -3.15, "PBEsol": -3.0}, "η_in_HSE06": 0.57}, {"nucleus": "²⁹Si", "count": 1, "place_Å": "-0.24 2.10 2.76", "from_the_nearest_atom_with_the_most_spin_Å": 3.59, "neighbours": "4 O at 1.58 to 1.63 Å", "spin_on_each_atom": {"HSE06": 0.0, "DD-PBE0": 0.0, "r²SCAN": 0.0, "PBEsol": 0.001}, "isotropic_a_MHz": {"HSE06": 2.15, "DD-PBE0": 1.62, "r²SCAN": 3.26, "PBEsol": 3.72}, "axial_b_MHz": {"HSE06": -0.39, "DD-PBE0": -0.36, "r²SCAN": -0.43, "PBEsol": -0.5}, "principal_values_in_HSE06_MHz": [2.62, 2.45, 1.37], "axis_of_b_in_HSE06": "-0.17 0.73 0.66"}, {"nucleus": "²⁹Si", "count": 1, "place_Å": "2.17 -2.16 -2.68", "from_the_nearest_atom_with_the_most_spin_Å": 3.92, "neighbours": "4 O at 1.58 to 1.62 Å", "spin_on_each_atom": {"HSE06": 0.001, "DD-PBE0": 0.0, "r²SCAN": 0.001, "PBEsol": 0.001}, "spin_in_its_sphere_in_HSE06": {"d": 0.001}, "isotropic_a_MHz": {"HSE06": 1.0, "DD-PBE0": 0.36, "r²SCAN": 2.59, "PBEsol": 4.0}, "axial_b_MHz": {"HSE06": -0.4, "DD-PBE0": -0.33, "r²SCAN": -0.46, "PBEsol": -0.51}, "principal_values_in_HSE06_MHz": [1.53, 1.27, 0.21], "axis_of_b_in_HSE06": "-0.50 0.79 0.36"}, {"nucleus": "²⁹Si", "count": 1, "place_Å": "3.75 -0.14 0.94", "from_the_nearest_atom_with_the_most_spin_Å": 3.47, "neighbours": "4 O at 1.58 to 1.62 Å", "spin_on_each_atom": {"HSE06": 0.0, "DD-PBE0": 0.0, "r²SCAN": 0.0, "PBEsol": 0.0}, "isotropic_a_MHz": {"HSE06": 0.74, "DD-PBE0": 0.54, "r²SCAN": 1.24, "PBEsol": 1.64}, "axial_b_MHz": {"HSE06": -0.34, "DD-PBE0": -0.34, "r²SCAN": -0.33, "PBEsol": -0.3}, "principal_values_in_HSE06_MHz": [1.09, 1.05, 0.06], "axis_of_b_in_HSE06": "0.98 0.05 0.17"}], "agreement_between_methods": {"about": "Each is against HSE06. The overlap is 1 − Σ|s − s′|/Σ(|s| + |s′|) over all atoms, and is 1 where their spins are the same. The counts and the mean are over the shells above that have a principal value of 5 MHz or more in HSE06, and the mean is of the changes' sizes, in the principal value whose axis lies nearest to that of HSE06's largest.", "DD-PBE0": {"overlap_of_the_atoms'_spins": 0.95, "shells_with_the_same_sign_of_a": "5 of 5", "same_strongest_shell": true, "mean_change_in_the_largest_principal_value_percent": 11}, "r²SCAN": {"overlap_of_the_atoms'_spins": 0.92, "shells_with_the_same_sign_of_a": "5 of 5", "same_strongest_shell": true, "mean_change_in_the_largest_principal_value_percent": 23}, "PBEsol": {"overlap_of_the_atoms'_spins": 0.8, "shells_with_the_same_sign_of_a": "5 of 5", "same_strongest_shell": true, "mean_change_in_the_largest_principal_value_percent": 30}}, "host_crystal": {"space_group": "P3_221", "primitive_cell_Å": ["4.9192 0.0000 0.0000", "-2.4596 4.2602 0.0000", "0.0000 0.0000 5.4160"], "supercell_matrix": [[-2, 1, 0], [-2, -3, 0], [2, 1, 2]], "nearest_image_Å": 13}, "run_times": ["a rough start in PBEsol or PBEsol+U, an HSE06 relaxation, and the couplings in HSE06 and then in the three other methods, in VASP (144 atoms): 3,827 s on 16 vCPUs (AMD EPYC)."]}